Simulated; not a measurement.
{"series": "A molecule breaks one of a surface atom's bonds (the etchant: HF; the proton's relay: NH₃; the surface: amorphous Si₃N₄ with 4.3 F and 4.3 NH per nm²; the site: 2; the atom's end groups: F; the atom's bonds to the solid: 3; the kind of bond: one to the solid)", "what_changes": "the bond", "about": "These values are gathered from the members' own records, and the series may have further members that aren't given here. A pair of members is compared in the methods that have both. The methods disagree on it if two put it in opposite orders, each by more than any stated margin, and it's otherwise too close to tell if one is within that margin. Signs are counted likewise. A percentage is null where the mean size is within the margin. Agreement between methods doesn't show that they're right.", "quantities": [{"quantity": "the barrier from the lowest earlier minimum on the surface to the saddle, in eV", "methods_and_checks": ["Plane-wave PAW DFT on slabs in VASP 6.6.1, with no zero-point terms. A learned potential proposed the structures, r²SCAN+rVV10 converged them, and any other method is a single point on those. Where 17 saddles from the same search were set against experiments, mostly for small molecules on silicon and metals, r²SCAN+rVV10's energy from the gas was off by 0.38 eV on average (70% of their mean size), and too low in 16. Against seven measured activation energies of eliminations from silanes, halodisilanes and germanes in the gas, r²SCAN+rVV10 with zero-point terms was off by 0.18 eV on average (8%), and missed our mark on the changes between like reactions (0.28 eV off, or about 100% of their mean size). On those molecules ωB97M-V (7%) and CCSD(T) (5%) met our marks. The highest step of one atom's removal didn't predict the measured activation energies of eight whole etches of Si and SiO₂, and missed our mark. Three of those, all by halogens or their atoms, had a stage for which no path to a stable product was found, and the other five were off by 0.8 eV on average (about 80%). These checks, and any counts of repeated searches, are from calculations in our DFT code, another code. The quickest 26 of 28 steps that were searched afresh in both codes had the same sort of outcome, though in one a search found only a part of the path. Their r²SCAN+rVV10 barriers and other energies differed by a mean 0.018 eV (under 2%), and by at most 0.05 eV but for two reaction energies (0.13 and 0.28 eV), whose searches probably found different products. The other 2 weren't compared. RPBE has no dispersion term, so can put a state that dispersion binds, as it does a large adsorbed molecule, far too high. The methods' agreement is therefore also counted without it."], "members": [{"member": "to *N (a back bond)", "note": "Its own record lists a doubt.", "r²SCAN+rVV10": 0.36, "HSE06-D3(BJ)": 0.47, "rev-vdW-DF2": 0.46, "RPBE": 0.74}, {"member": "to *NH (a back bond)", "note": "Its own record lists a doubt. The bond may stay as a dative one, so this is an addition across it.", "r²SCAN+rVV10": 0.5, "HSE06-D3(BJ)": 0.61, "rev-vdW-DF2": 0.51, "RPBE": 0.64}], "agreement": {"margin": 0.03, "all methods but RPBE": {"on_each_member's_sign": {"agree": 2, "disagree": 0}, "on_each_pair's_order": {"agree": 1, "disagree": 0}}, "all methods": {"on_each_member's_sign": {"agree": 2, "disagree": 0}, "on_each_pair's_order": {"agree": 0, "disagree": 1}}, "HSE06-D3(BJ) against r²SCAN+rVV10": {"on_each_member's_sign": {"agree": 2, "disagree": 0}, "on_each_pair's_order": {"agree": 1, "disagree": 0}, "mean_difference": 0.11, "mean_absolute_difference_as_percent_of_the_mean_size": 25.6, "mean_absolute_difference_in_changes_between_members_as_percent_of_their_mean_size": 0.0}, "rev-vdW-DF2 against r²SCAN+rVV10": {"on_each_member's_sign": {"agree": 2, "disagree": 0}, "on_each_pair's_order": {"agree": 1, "disagree": 0}, "mean_difference": 0.055, "mean_absolute_difference_as_percent_of_the_mean_size": 12.8, "mean_absolute_difference_in_changes_between_members_as_percent_of_their_mean_size": 64.3}, "RPBE against r²SCAN+rVV10": {"on_each_member's_sign": {"agree": 2, "disagree": 0}, "on_each_pair's_order": {"agree": 0, "disagree": 1}, "mean_difference": 0.26, "mean_absolute_difference_as_percent_of_the_mean_size": 60.5, "mean_absolute_difference_in_changes_between_members_as_percent_of_their_mean_size": 171.4}}}, {"quantity": "the saddle's energy from the gas, in eV", "methods_and_checks": ["Plane-wave PAW DFT on slabs in VASP 6.6.1, with no zero-point terms. A learned potential proposed the structures, r²SCAN+rVV10 converged them, and any other method is a single point on those. Where 17 saddles from the same search were set against experiments, mostly for small molecules on silicon and metals, r²SCAN+rVV10's energy from the gas was off by 0.38 eV on average (70% of their mean size), and too low in 16. Against seven measured activation energies of eliminations from silanes, halodisilanes and germanes in the gas, r²SCAN+rVV10 with zero-point terms was off by 0.18 eV on average (8%), and missed our mark on the changes between like reactions (0.28 eV off, or about 100% of their mean size). On those molecules ωB97M-V (7%) and CCSD(T) (5%) met our marks. The highest step of one atom's removal didn't predict the measured activation energies of eight whole etches of Si and SiO₂, and missed our mark. Three of those, all by halogens or their atoms, had a stage for which no path to a stable product was found, and the other five were off by 0.8 eV on average (about 80%). These checks, and any counts of repeated searches, are from calculations in our DFT code, another code. The quickest 26 of 28 steps that were searched afresh in both codes had the same sort of outcome, though in one a search found only a part of the path. Their r²SCAN+rVV10 barriers and other energies differed by a mean 0.018 eV (under 2%), and by at most 0.05 eV but for two reaction energies (0.13 and 0.28 eV), whose searches probably found different products. The other 2 weren't compared. RPBE has no dispersion term, so can put a state that dispersion binds, as it does a large adsorbed molecule, far too high. The methods' agreement is therefore also counted without it."], "members": [{"member": "to *N (a back bond)", "note": "Its own record lists a doubt.", "r²SCAN+rVV10": -1.1, "HSE06-D3(BJ)": -0.92, "rev-vdW-DF2": -1.01, "RPBE": -0.02}, {"member": "to *NH (a back bond)", "note": "Its own record lists a doubt. The bond may stay as a dative one, so this is an addition across it.", "r²SCAN+rVV10": -0.97, "HSE06-D3(BJ)": -0.77, "rev-vdW-DF2": -0.88, "RPBE": -0.13}], "agreement": {"margin": 0.03, "all methods but RPBE": {"on_each_member's_sign": {"agree": 2, "disagree": 0}, "on_each_pair's_order": {"agree": 1, "disagree": 0}}, "all methods": {"on_each_member's_sign": {"agree": 1, "disagree": 0, "too_close_to_tell": 1}, "on_each_pair's_order": {"agree": 0, "disagree": 1}}, "HSE06-D3(BJ) against r²SCAN+rVV10": {"on_each_member's_sign": {"agree": 2, "disagree": 0}, "on_each_pair's_order": {"agree": 1, "disagree": 0}, "mean_difference": 0.19, "mean_absolute_difference_as_percent_of_the_mean_size": 18.4, "mean_absolute_difference_in_changes_between_members_as_percent_of_their_mean_size": 15.4}, "rev-vdW-DF2 against r²SCAN+rVV10": {"on_each_member's_sign": {"agree": 2, "disagree": 0}, "on_each_pair's_order": {"agree": 1, "disagree": 0}, "mean_difference": 0.09, "mean_absolute_difference_as_percent_of_the_mean_size": 8.7, "mean_absolute_difference_in_changes_between_members_as_percent_of_their_mean_size": 0.0}, "RPBE against r²SCAN+rVV10": {"on_each_member's_sign": {"agree": 1, "disagree": 0, "too_close_to_tell": 1}, "on_each_pair's_order": {"agree": 0, "disagree": 1}, "mean_difference": 0.96, "mean_absolute_difference_as_percent_of_the_mean_size": 92.8, "mean_absolute_difference_in_changes_between_members_as_percent_of_their_mean_size": 184.6}}}, {"quantity": "the adsorption energy, in eV", "methods_and_checks": ["Plane-wave PAW DFT on slabs in VASP 6.6.1, with no zero-point terms. A learned potential proposed the structures, r²SCAN+rVV10 converged them, and any other method is a single point on those. Where 17 saddles from the same search were set against experiments, mostly for small molecules on silicon and metals, r²SCAN+rVV10's energy from the gas was off by 0.38 eV on average (70% of their mean size), and too low in 16. Against seven measured activation energies of eliminations from silanes, halodisilanes and germanes in the gas, r²SCAN+rVV10 with zero-point terms was off by 0.18 eV on average (8%), and missed our mark on the changes between like reactions (0.28 eV off, or about 100% of their mean size). On those molecules ωB97M-V (7%) and CCSD(T) (5%) met our marks. The highest step of one atom's removal didn't predict the measured activation energies of eight whole etches of Si and SiO₂, and missed our mark. Three of those, all by halogens or their atoms, had a stage for which no path to a stable product was found, and the other five were off by 0.8 eV on average (about 80%). These checks, and any counts of repeated searches, are from calculations in our DFT code, another code. The quickest 26 of 28 steps that were searched afresh in both codes had the same sort of outcome, though in one a search found only a part of the path. Their r²SCAN+rVV10 barriers and other energies differed by a mean 0.018 eV (under 2%), and by at most 0.05 eV but for two reaction energies (0.13 and 0.28 eV), whose searches probably found different products. The other 2 weren't compared. RPBE has no dispersion term, so can put a state that dispersion binds, as it does a large adsorbed molecule, far too high. The methods' agreement is therefore also counted without it."], "members": [{"member": "to *N (a back bond)", "note": "Its own record lists a doubt.", "r²SCAN+rVV10": -1.46, "HSE06-D3(BJ)": -1.38, "rev-vdW-DF2": -1.39, "RPBE": -0.77}, {"member": "to *NH (a back bond)", "note": "Its own record lists a doubt. The bond may stay as a dative one, so this is an addition across it.", "r²SCAN+rVV10": -1.46, "HSE06-D3(BJ)": -1.38, "rev-vdW-DF2": -1.39, "RPBE": -0.76}], "agreement": {"margin": 0.03, "all methods but RPBE": {"on_each_member's_sign": {"agree": 2, "disagree": 0}, "on_each_pair's_order": {"agree": 0, "disagree": 0, "too_close_to_tell": 1}}, "all methods": {"on_each_member's_sign": {"agree": 2, "disagree": 0}, "on_each_pair's_order": {"agree": 0, "disagree": 0, "too_close_to_tell": 1}}, "HSE06-D3(BJ) against r²SCAN+rVV10": {"on_each_member's_sign": {"agree": 2, "disagree": 0}, "on_each_pair's_order": {"agree": 0, "disagree": 0, "too_close_to_tell": 1}, "mean_difference": 0.08, "mean_absolute_difference_as_percent_of_the_mean_size": 5.5, "mean_absolute_difference_in_changes_between_members_as_percent_of_their_mean_size": null}, "rev-vdW-DF2 against r²SCAN+rVV10": {"on_each_member's_sign": {"agree": 2, "disagree": 0}, "on_each_pair's_order": {"agree": 0, "disagree": 0, "too_close_to_tell": 1}, "mean_difference": 0.07, "mean_absolute_difference_as_percent_of_the_mean_size": 4.8, "mean_absolute_difference_in_changes_between_members_as_percent_of_their_mean_size": null}, "RPBE against r²SCAN+rVV10": {"on_each_member's_sign": {"agree": 2, "disagree": 0}, "on_each_pair's_order": {"agree": 0, "disagree": 0, "too_close_to_tell": 1}, "mean_difference": 0.695, "mean_absolute_difference_as_percent_of_the_mean_size": 47.6, "mean_absolute_difference_in_changes_between_members_as_percent_of_their_mean_size": null}}}]}